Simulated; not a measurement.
{"formula": "Na2AgRhF8", "space_group": "Cmmm", "property": "magnetic ground state among collinear orders", "method": {"name": "r²SCAN", "program": "dft", "known_error": "On insulators without a U in our tests, it told rightly whether a magnet has a net moment or is an antiferromagnet in 124 of 135, missed measured ordered moments by 0.4 μB on average, and gave an order to 9 of 22 that really have none. Its competing phases and elements may have used any of our builds. Put on one zero, their energies agreed within 0.13 meV per atom in nine of ten, but about one magnetic run in fifty ended in another state."}, "notes": ["The moments are spins alone, and a site's is that within a sphere whose radius is about 0.4 of its atom's shortest bond. That holds only a third to three quarters of a 4d or 5d ion's spin.", "A label such as F1 counts that element's sites, in the structure's order."], "caution": "Some of these results are doubtful; see the notes after them.", "structure": {"cell": {"a": 6.82, "b": 7.12, "c": 6.929}, "sites": [["Na", "4k", 0, 0, 0.2483], ["Ag", "2b", 0.5, 0, 0], ["Rh", "2c", 0.5, 0, 0.5], ["F", "4g", 0.2058, 0, 0], ["F", "4h", 0.2221, 0, 0.5], ["F", "8n", 0, 0.3188, 0.2935]], "relaxed_in": "r²SCAN", "starting_structure": "a calculated one from the Alexandria database"}, "values": {"magnetic_order": "antiferromagnetic", "kind_of_order_is_decided_in_this_method": true, "net_moment_μB_per_formula_unit": 0.0, "site_moments_μB": {"Ag": [0.51, -0.51], "Rh": [0.6, -0.6], "F1": [0.12, -0.12], "F2": [0.07, -0.07], "F3": [0.06, -0.06]}, "list_of_orders": [{"order": "the ground state's order (spins opposed in none of the Ag–Rh pairs at 3.46 Å and half of the Ag–Ag pairs at 4.93 Å)", "energy_meV_per_magnetic_atom": -13.1}, {"order": "spins opposed in none of the Ag–Rh pairs at 3.46 Å and all of the Ag–Ag pairs at 4.93 Å", "energy_meV_per_magnetic_atom": -11.5}, {"order": "spins opposed in half of the Ag–Rh pairs at 3.46 Å and half of the Ag–Ag pairs at 4.93 Å", "energy_meV_per_magnetic_atom": -7.7}, {"order": "spins opposed in all of the Ag–Rh pairs at 3.46 Å and half of the Ag–Ag pairs at 4.93 Å", "energy_meV_per_magnetic_atom": -2.2}, {"order": "Ag opposed to Rh (spins opposed in all of the Ag–Rh pairs at 3.46 Å and none of the Ag–Ag pairs at 4.93 Å)", "energy_meV_per_magnetic_atom": 0}]}, "ground_state": {"method": "r²SCAN", "program": "dft", "energy_above_hull_meV_per_atom": 19}, "notes_on_the_results": {"notes": ["By their coarse meshes of k-points, the list's energies can be several meV off.", "Spins are parallel out to 3.46 Å, and opposed in half of the Ag–Ag pairs at 4.93 Å and in half of the Rh–Rh pairs at 4.93 Å. The spins form alternating (110) layers, 4.9 Å apart.", "This is the lowest state found from ten collinear starts. The list's distances and energies, per Ag or Rh atom, are from rougher runs with fewer k-points, on the structure relaxed from parallel spins. With the full k-points, and relaxed only where that promised a gain, this state lies 13.3 meV per Ag or Rh atom below the state that parallel spins led to. Relaxing this order promised next to no gain, so its structure is the one to which the parallel start relaxed. Some spins of a parallel start turned over by themselves, so there is no relaxed parallel state to compare with. The list leaves out further states, from −5.4 up.", "Without a U, the gap in r²SCAN of a compound with moments on an open d shell can be several times too narrow.", "The ground state leaves out spin–orbit coupling, which is strong on Rh, and can change or remove the moments, and with them the order and any gap."]}}